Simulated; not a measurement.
{"formula": "Zr4AsTe5", "space_group": "C2/m", "property": "Bader charges", "method": {"name": "r²SCAN+rVV10, with Bader's analysis of the density", "program": "our DFT code", "known_error": "In our tests on over 100 crystals, our DFT code's and VASP's mean charges of an element differed by 0.01 e in the median, and by about 0.3 e at most, in perchlorates, where our DFT code's match a calculation with all the electrons."}, "notes": ["Sites are numbered by element in the order of the structure's list, and are given only where an element's atoms differ by 0.05 e or more.", "A Bader charge is not an oxidation state: in a salt it's usually smaller, and in an alloy it also counts how the atoms share the space.", "Our own script averages the atoms' charges, and gives any maximum of the density on a bond between two like atoms of a non-metal or metalloid to those atoms.", "Electrons between the atoms, as in an electride, count as an atom's unless the density has a maximum there.", "The values leave out spin–orbit coupling."], "structure": {"cell": {"a": 17.532, "b": 3.929, "c": 8.088, "beta": 102.14}, "sites": [["Zr", "4i", 0.1544, 0, 0.0733], ["Zr", "4i", 0.4998, 0, 0.2256], ["As", "2a", 0, 0, 0], ["Te", "2c", 0, 0, 0.5], ["Te", "4i", 0.329, 0, 0.1854], ["Te", "4i", 0.3334, 0, 0.6611]], "relaxed_in": "r²SCAN+rVV10", "starting_structure": "a calculated one from the Alexandria database"}, "values": {"mean_charges_e": {"Zr": 1.66, "As": -1.87, "Te": -0.95}, "charges_of_unlike_sites_e": {"Te1": -1.0, "Te2": -1.0, "Te3": -0.87}, "mean_basin_volumes_Å3": {"Zr": 15.2, "As": 26.7, "Te": 37.0}}, "ground_state": {"method": "r²SCAN+rVV10", "program": "our DFT code", "energy_above_hull_meV_per_atom": 23, "magnetic_order": "none"}, "run_times": {"this_property": ["Our DFT code, r²SCAN+rVV10 single point with Bader charges (10 atoms, 405 k-points): 20 s on 16 vCPUs (AMD EPYC)."]}}